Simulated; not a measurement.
{"formula": "BaGeP", "space_group": "P2_1/m", "property": "band gap", "method": {"name": "HSE06, without phonons or spin–orbit coupling", "program": "dft", "known_error": "In our tests HSE06 closed several narrow gaps, of up to 0.3 eV, and an optical one of 0.75 eV. A zero can also be false where the real crystal has a lower symmetry."}, "values": {"band_gap_eV": 0.0}, "structure": {"cell": {"a": 4.661, "b": 4.549, "c": 8.603, "beta": 103.2}, "sites": [["Ba", "2e", 0.1661, 0.25, 0.2888], ["Ge", "2e", 0.4035, 0.25, 0.9335], ["P", "2e", 0.3265, 0.25, 0.669]], "relaxed_in": "r²SCAN+rVV10", "starting_structure": "a calculated one from the Alexandria database"}, "ground_state": {"method": "r²SCAN+rVV10", "program": "dft", "energy_above_hull_meV_per_atom": 64, "band_gap_eV": 0.0, "magnetic_order": "none"}, "run_times": {"this_property": ["HSE06 single point with band energies (6 atoms, 90 k-points, bands at 12 k-points): 16 s on 16 vCPUs (AMD EPYC)."]}}